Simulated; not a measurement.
{"formula": "VW5Mo6", "space_group": "Immm", "property": "orbital make-up of the electronic states", "method": {"name": "r²SCAN, with Löwdin's projections of the states", "program": "our DFT code", "known_error": "In our tests on 61 crystals, our DFT code and VASP agreed within 0.05 eV on a centre and 1 point on a share nine times in ten, but another choice of orbitals often changes a share by 10 to 60% of itself, and typically moves a centre by 0.1 eV, or by 0.3 for an early metal's d and 0.7 for a metal's p."}, "notes": ["Our DFT code projects the states on free atoms' orbitals, made orthogonal by Löwdin's method, and our own script averages over energy, so counts and shares are approximate.", "A shell's centre is the mean energy of the middle 80% of its filled states, over all its element's atoms, and its marks are the means around their 10% and 90% points. Its count includes its share of the bonds, so a formally empty shell has one too.", "Energies are from the Fermi level, and states are counted down to −17 eV. A shell may have gaps between its marks, so its centre is a mean and needn't be a level. Weight in a distant band can pull a mark far out, and the centre too.", "Densities of states are of both spins, and are converged to about 5%, except beside narrow peaks and in dips. Those at the Fermi level are averaged over about 0.1 eV, so beside a steep edge they take in its tail.", "The rest of the states lies in shells that aren't named, such as most elements' outer s, or in no orbital, as between the atoms. Most metals' empty p shells aren't projected on, so their neighbours' counts and shares take in part of that weight.", "These states are calculated without spin–orbit coupling, which would split W 5d."], "structure": {"cell": {"a": 4.45, "b": 6.286, "c": 13.341}, "sites": [["V", "2a", 0, 0, 0], ["W", "2d", 0.5, 0, 0.5], ["W", "4i", 0, 0, 0.3338], ["W", "4j", 0.5, 0, 0.1661], ["Mo", "4h", 0, 0.2524, 0.5], ["Mo", "8l", 0, 0.2488, 0.1658]], "relaxed_in": "r²SCAN", "starting_structure": "a calculated one from the Alexandria database"}, "values": {"filled_shells": {"V 3d": {"electrons_per_atom": 3.8, "centre_eV": -1.98, "lower_mark_eV": -4.1, "upper_mark_eV": -0.7}, "W 5d": {"electrons_per_atom": 4.8, "centre_eV": -3.04, "lower_mark_eV": -5.0, "upper_mark_eV": -1.2}, "Mo 4d": {"electrons_per_atom": 5.3, "centre_eV": -2.92, "lower_mark_eV": -5.0, "upper_mark_eV": -1.1}}, "states_at_the_fermi_level_per_eV_per_atom": 0.44, "mean_states_per_eV_per_atom_in_ranges_from_the_fermi_level": {"−1.5 to 0 eV": 0.66, "−0.3 to 0 eV": 0.41, "0 to 0.3 eV": 0.49, "0 to 1.5 eV": 0.76}, "shares_at_the_fermi_level_percent": {"Mo 4d": 50, "W 5d": 27, "V 3d": 9, "the rest": 14}, "states_at_the_fermi_level_per_eV_per_atom_of_its_element": {"V 3d": 0.47, "W 5d": 0.29, "Mo 4d": 0.44}}, "ground_state": {"method": "r²SCAN", "program": "our DFT code", "energy_above_hull_meV_per_atom": 0, "magnetic_order": "none"}, "notes_on_the_results": {"notes": ["Within 1.5 eV of the Fermi level the density of states, per eV and atom and averaged over about 0.1 eV, is highest (1.33) at the lower end of that range. Within 1.5 eV of the Fermi level it is lowest (0.40) at −0.10 eV."]}, "run_times": {"this_property": ["Our DFT code, r²SCAN single point with density of states (12 atoms, 9×9×9 k-mesh, 16×16×16 k-mesh for the density of states): 45 s on 16 vCPUs (AMD EPYC)."]}}